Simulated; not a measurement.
{"material": "amorphous GeO₂ on InAlAs₂", "family": "amorphous insulators on silicon, germanium and other cubic channels", "design": {"channel": "InAlAs2", "host": "Ge", "guest": "Ge", "share": 0.1, "nitrogen": 0}, "what": "one periodic stack of amorphous GeO₂ and InAlAs₂(001), with two interfaces", "formula": "Al24In24As40Ge52O116", "method": "A stack is periodic, with two abrupt interfaces on InAlAs₂(001), and has no native oxide, interlayer, hydrogen or fixed charge. Both of the channel's faces end in Al and In. The insulator has just enough extra anions to take the electrons of the faces' cut bonds. The channel is an unstrained, ordered cell of eight atoms, and not a random alloy. The insulator was melted and quenched between the faces by the learned potential PET-MAD, with every mass set to 25 u, under restraints that keep the channel whole, its back bonds free of anions, the anions apart and the film unpolarised. Then r²SCAN relaxed it for up to about eight steps at one k-point, with the channel's inner planes held, and lined up the two sides by the potentials at their atoms. The insulator's edges are medians over 6 cells of the glass alone, which PET-MAD quenched and r²SCAN relaxed. They are from PBE0 with 1/ε∞ of exact exchange, in one snapshot of PET-MAD's zero-point and 300 K vibrations. The channel's edges are HSE06's at r²SCAN's lattice, with the valence edge raised as spin–orbit coupling raises r²SCAN's. The code is our DFT code, but for the channel's lattice and spin–orbit shift and the glass's ε∞, which are VASP's.", "check_against_measurements": {"summary": "This method failed its check, against internal photoemission from one group on 12 channels and photoemission from seven groups on silicon. Between channels, a change in the insulator's conduction edge over the channel's valence edge was 0.68 eV off (root mean square), where 0.5 was allowed and predicting no change gives 0.70. A change of insulator was 0.69 eV off for electrons, against 0.64, and 0.87 for holes, against 0.92. Without silica, both were about twice as far off as predicting no change. Against internal photoemission, the conduction edges of insulators other than silica lay 0.5 eV too low on silicon, on average, and 0.5 eV too high on germanium. Barriers for holes were 0.7 eV too high on average, and Al₂O₃'s and HfO₂'s on silicon 0.9 to 2.3 eV too high. Nine of the alloy channels weren't compared, SiGe among them. The channel's gap, which the barrier for electrons subtracts, is unchecked, as are the density, the permittivity and the bonds.", "properties": {}}, "caveats": ["The potential feels no long-range field, and it sets where the ions near the interface end up, and so the interface's dipole. Melting eight pairs again in r²SCAN moved their mean barriers by up to 0.7 eV, and the standard errors leave that out.", "A stack has a gap if r²SCAN gives it over 0.3 eV at its one k-point. The others are averaged in, and the mean is unsound if they are the majority.", "By our own rule, a cell is partly crystallised if its cations' strongest Bragg peak is over half a perfect crystal's. Glassy ones have 0.15 to 0.4 of it, and some lie between.", "The hybrid's gaps of these glasses can miss those of real films by about 2 eV either way. Silica's is 9.9 eV against a measured 8.9 (Afanas'ev and Stesmans, 2000)."], "this_stack": {"electron_barrier_ev": 0.782, "hole_barrier_ev": 4.502, "r2scan_gap_at_one_k_point_ev": 0.478}, "mean_of_all_stacks": {"electron_barrier_ev": 0.67, "hole_barrier_ev": 4.614, "percent_with_a_gap": 50.0}, "partly_crystallised": false, "strongest_bragg_peak_of_the_cations": 0.124, "mean_atom_of_the_channel_faces": {"bonds_to_insulator_anions": 2.188, "bonds_to_insulator_cations": 0.188, "bonds_along_the_face": 0.0, "share_with_under_four_bonds": 0.125}, "largest_force_left_ev_angstrom": 1.111, "quench_ps": 13.8, "structure_from_learned_potential": {"lattice_angstrom": [[11.771, 0.0, 0.0], [0.0, 11.771, 0.0], [0.0, 0.0, 36.231]], "sites_fractional": [["Al", 0.0019, 0.0202, 0.4075], ["In", 0.2419, 0.2266, 0.4042], ["Al", 0.9973, 0.5014, 0.4054], ["In", 0.21, 0.7163, 0.4085], ["Al", 0.5019, 0.0156, 0.4046], ["In", 0.7075, 0.2205, 0.4013], ["Al", 0.5281, 0.6045, 0.4243], ["In", 0.747, 0.7651, 0.3983], ["As", 0.1123, 0.3714, 0.3671], ["As", 0.3844, 0.128, 0.3612], ["As", 0.1008, 0.8701, 0.3683], ["As", 0.383, 0.6253, 0.3694], ["As", 0.5989, 0.3815, 0.3676], ["As", 0.8867, 0.1349, 0.3643], ["As", 0.6039, 0.8799, 0.3613], ["As", 0.8868, 0.6256, 0.3636], ["Al", 0.999, 0.2515, 0.3241], ["In", 0.2443, 0.992, 0.3266], ["Al", 0.9995, 0.7498, 0.324], ["In", 0.2545, 0.4992, 0.327], ["Al", 0.5041, 0.2568, 0.3246], ["In", 0.7529, 0.0028, 0.3252], ["Al", 0.4923, 0.7451, 0.3251], ["In", 0.7429, 0.4903, 0.3268], ["As", 0.1142, 0.125, 0.2843], ["As", 0.3858, 0.375, 0.2843], ["As", 0.1142, 0.625, 0.2843], ["As", 0.3858, 0.875, 0.2843], ["As", 0.6142, 0.125, 0.2843], ["As", 0.8858, 0.375, 0.2843], ["As", 0.6142, 0.625, 0.2843], ["As", 0.8858, 0.875, 0.2843], ["Al", 0.0, 0.0, 0.2437], ["In", 0.25, 0.25, 0.2437], ["Al", 0.0, 0.5, 0.2437], ["In", 0.25, 0.75, 0.2437], ["Al", 0.5, 0.0, 0.2437], ["In", 0.75, 0.25, 0.2437], ["Al", 0.5, 0.5, 0.2437], ["In", 0.75, 0.75, 0.2437], ["As", 0.1142, 0.375, 0.2031], ["As", 0.3858, 0.125, 0.2031], ["As", 0.1142, 0.875, 0.2031], ["As", 0.3858, 0.625, 0.2031], ["As", 0.6142, 0.375, 0.2031], ["As", 0.8858, 0.125, 0.2031], ["As", 0.6142, 0.875, 0.2031], ["As", 0.8858, 0.625, 0.2031], ["Al", 0.0, 0.25, 0.1624], ["In", 0.25, 0.0, 0.1624], ["Al", 0.0, 0.75, 0.1624], ["In", 0.25, 0.5, 0.1624], ["Al", 0.5, 0.25, 0.1624], ["In", 0.75, 0.0, 0.1624], ["Al", 0.5, 0.75, 0.1624], ["In", 0.75, 0.5, 0.1624], ["As", 0.1142, 0.125, 0.1218], ["As", 0.3858, 0.375, 0.1218], ["As", 0.1142, 0.625, 0.1218], ["As", 0.3858, 0.875, 0.1218], ["As", 0.6142, 0.125, 0.1218], ["As", 0.8858, 0.375, 0.1218], ["As", 0.6142, 0.625, 0.1218], ["As", 0.8858, 0.875, 0.1218], ["Al", 0.9964, 0.9963, 0.0818], ["In", 0.2621, 0.2444, 0.0843], ["Al", 0.9924, 0.4982, 0.081], ["In", 0.2491, 0.7546, 0.0796], ["Al", 0.4985, 0.9964, 0.0822], ["In", 0.7451, 0.2542, 0.0807], ["Al", 0.5022, 0.4974, 0.0786], ["In", 0.7611, 0.7325, 0.0793], ["As", 0.1242, 0.3499, 0.0389], ["As", 0.3919, 0.128, 0.0413], ["As", 0.1136, 0.8817, 0.0383], ["As", 0.3777, 0.6216, 0.0363], ["As", 0.6218, 0.3839, 0.036], ["As", 0.888, 0.1259, 0.0454], ["As", 0.6022, 0.8555, 0.0443], ["As", 0.9068, 0.6205, 0.0348], ["Al", 0.9778, 0.2123, 0.9812], ["In", 0.2076, 0.0624, 0.0073], ["Al", 0.0626, 0.7786, 0.9791], ["In", 0.2075, 0.5216, 0.0003], ["Al", 0.5216, 0.235, 0.0001], ["In", 0.7332, 0.0076, 0.0193], ["Al", 0.4732, 0.7707, 0.9977], ["In", 0.8168, 0.4475, 0.9988], ["O", 0.696, 0.8775, 0.5641], ["O", 0.9, 0.5747, 0.7583], ["O", 0.8899, 0.9752, 0.4338], ["Ge", 0.7076, 0.2474, 0.5862], ["O", 0.1099, 0.8789, 0.5576], ["O", 0.4942, 0.0882, 0.8162], ["O", 0.2347, 0.9818, 0.8736], ["O", 0.8537, 0.4774, 0.6408], ["Ge", 0.2022, 0.2865, 0.8499], ["Ge", 0.8095, 0.3811, 0.4726], ["O", 0.2621, 0.2304, 0.46], ["Ge", 0.0689, 0.7266, 0.852], ["O", 0.8299, 0.0033, 0.7675], ["O", 0.41, 0.1451, 0.8938], ["O", 0.2427, 0.3068, 0.6146], ["Ge", 0.1625, 0.1329, 0.4747], ["O", 0.42, 0.3414, 0.6862], ["O", 0.5042, 0.7332, 0.5674], ["O", 0.6138, 0.1202, 0.9898], ["Ge", 0.4397, 0.1971, 0.6724], ["O", 0.9076, 0.9235, 0.9018], ["Ge", 0.4498, 0.4545, 0.4939], ["O", 0.1213, 0.6756, 0.7485], ["O", 0.7996, 0.7702, 0.7802], ["O", 0.3393, 0.514, 0.6338], ["O", 0.4003, 0.9568, 0.4326], ["Ge", 0.3991, 0.8299, 0.4568], ["O", 0.8909, 0.6336, 0.4867], ["O", 0.158, 0.832, 0.9465], ["Ge", 0.5492, 0.8146, 0.9184], ["O", 0.3873, 0.9558, 0.7575], ["Ge", 0.7185, 0.424, 0.6519], ["O", 0.767, 0.0001, 0.9582], ["Ge", 0.0141, 0.5551, 0.4786], ["O", 0.2642, 0.7696, 0.4586], ["Ge", 0.6021, 0.6296, 0.6896], ["O", 0.2444, 0.4999, 0.7075], ["O", 0.7665, 0.2611, 0.4523], ["O", 0.4961, 0.7431, 0.4347], ["O", 0.7171, 0.1993, 0.748], ["O", 0.0762, 0.4692, 0.8999], ["O", 0.896, 0.2872, 0.8868], ["O", 0.7219, 0.0995, 0.5811], ["Ge", 0.0371, 0.5793, 0.7757], ["O", 0.3605, 0.8624, 0.9882], ["Ge", 0.743, 0.6352, 0.4727], ["O", 0.927, 0.4486, 0.446], ["Ge", 0.7484, 0.9038, 0.7927], ["O", 0.7043, 0.3726, 0.6971], ["O", 0.9296, 0.8366, 0.9715], ["O", 0.1036, 0.4464, 0.7681], ["O", 0.0985, 0.2167, 0.0143], ["O", 0.0546, 0.2999, 0.9507], ["O", 0.6448, 0.6968, 0.5031], ["O", 0.7991, 0.9562, 0.6695], ["Ge", 0.1979, 0.6533, 0.709], ["O", 0.4561, 0.2732, 0.9597], ["O", 0.0967, 0.6532, 0.513], ["Ge", 0.2146, 0.985, 0.5526], ["O", 0.9899, 0.8627, 0.4899], ["O", 0.4488, 0.8493, 0.5018], ["O", 0.0017, 0.6971, 0.8946], ["O", 0.4079, 0.8595, 0.8283], ["Ge", 0.3232, 0.0761, 0.738], ["Ge", 0.4738, 0.9544, 0.7971], ["O", 0.5096, 0.5163, 0.5343], ["O", 0.6146, 0.0897, 0.4188], ["O", 0.2056, 0.0906, 0.5871], ["O", 0.2095, 0.0314, 0.5065], ["O", 0.2746, 0.1843, 0.8232], ["Ge", 0.3798, 0.4801, 0.6784], ["Ge", 0.8058, 0.6793, 0.7424], ["O", 0.4289, 0.1702, 0.625], ["O", 0.1768, 0.054, 0.7452], ["O", 0.0638, 0.3029, 0.832], ["Ge", 0.2252, 0.4526, 0.6092], ["O", 0.9676, 0.194, 0.7513], ["O", 0.7762, 0.7918, 0.4556], ["O", 0.3458, 0.9262, 0.5652], ["O", 0.2816, 0.4063, 0.8557], ["Ge", 0.3147, 0.1915, 0.5946], ["Ge", 0.292, 0.8867, 0.9471], ["O", 0.6138, 0.7884, 0.8796], ["O", 0.3844, 0.1986, 0.7564], ["O", 0.9884, 0.0812, 0.8505], ["O", 0.0187, 0.0565, 0.6878], ["Ge", 0.9688, 0.2243, 0.5999], ["O", 0.502, 0.3767, 0.8894], ["Ge", 0.7772, 0.8098, 0.6672], ["Ge", 0.0747, 0.1375, 0.7236], ["Ge", 0.2717, 0.1012, 0.9004], ["O", 0.9124, 0.7487, 0.5551], ["O", 0.5664, 0.0761, 0.524], ["O", 0.5743, 0.157, 0.6875], ["O", 0.2396, 0.7309, 0.6749], ["O", 0.0571, 0.2656, 0.5629], ["O", 0.2161, 0.7441, 0.8568], ["O", 0.1191, 0.0831, 0.4296], ["O", 0.3779, 0.2094, 0.5517], ["Ge", 0.7833, 0.7635, 0.5784], ["O", 0.6038, 0.898, 0.7834], ["O", 0.015, 0.2881, 0.6412], ["O", 0.2681, 0.0388, 0.9466], ["Ge", 0.4113, 0.2086, 0.8043], ["O", 0.6335, 0.7702, 0.6754], ["Ge", 0.6916, 0.012, 0.5425], ["O", 0.1559, 0.2628, 0.7125], ["O", 0.7908, 0.998, 0.5063], ["O", 0.5422, 0.9553, 0.9381], ["Ge", 0.4351, 0.4469, 0.8482], ["Ge", 0.6371, 0.0658, 0.9443], ["O", 0.8347, 0.2194, 0.814], ["O", 0.7106, 0.6334, 0.5731], ["O", 0.4764, 0.3072, 0.4937], ["O", 0.0376, 0.198, 0.4903], ["Ge", 0.5918, 0.6367, 0.5437], ["O", 0.0465, 0.6127, 0.8219], ["Ge", 0.1245, 0.401, 0.7231], ["Ge", 0.9904, 0.4314, 0.6502], ["O", 0.6319, 0.5441, 0.6511], ["Ge", 0.5117, 0.2161, 0.5301], ["O", 0.3745, 0.8341, 0.9084], ["Ge", 0.92, 0.9512, 0.8554], ["Ge", 0.9466, 0.2231, 0.8458], ["Ge", 0.8375, 0.1517, 0.771], ["O", 0.7151, 0.4881, 0.4839], ["O", 0.8507, 0.2892, 0.9821], ["O", 0.6542, 0.3151, 0.6261], ["O", 0.8462, 0.2969, 0.5868], ["O", 0.0788, 0.4424, 0.5041], ["O", 0.859, 0.7433, 0.7019], ["Ge", 0.3086, 0.8576, 0.8629], ["O", 0.0854, 0.6274, 0.9668], ["O", 0.6812, 0.6182, 0.4264], ["O", 0.6308, 0.1784, 0.9142], ["Ge", 0.9766, 0.3669, 0.9179], ["O", 0.0979, 0.5068, 0.6276], ["O", 0.3078, 0.512, 0.494], ["O", 0.3424, 0.0995, 0.6906], ["Ge", 0.2332, 0.5837, 0.5279], ["O", 0.0843, 0.5888, 0.4351], ["O", 0.2827, 0.7102, 0.5454], ["O", 0.0144, 0.4594, 0.6973], ["O", 0.5366, 0.7281, 0.9574], ["O", 0.6776, 0.6107, 0.731], ["Ge", 0.0132, 0.3136, 0.519], ["O", 0.943, 0.0841, 0.6148], ["O", 0.7822, 0.9391, 0.8381], ["O", 0.0077, 0.8494, 0.8345], ["Ge", 0.4964, 0.2537, 0.9135], ["Ge", 0.9114, 0.9622, 0.9472], ["O", 0.6184, 0.2961, 0.5518], ["O", 0.4744, 0.3346, 0.8144], ["Ge", 0.0287, 0.7898, 0.5295], ["O", 0.4597, 0.5879, 0.6992], ["O", 0.2229, 0.4848, 0.5632], ["O", 0.8267, 0.768, 0.6243], ["O", 0.8163, 0.1858, 0.6738], ["Ge", 0.699, 0.2244, 0.7012], ["O", 0.8994, 0.4925, 0.9386], ["Ge", 0.3972, 0.804, 0.5439], ["O", 0.4864, 0.4918, 0.45], ["O", 0.9956, 0.073, 0.9625], ["Ge", 0.8949, 0.0661, 0.661], ["Ge", 0.8549, 0.9072, 0.4741], ["O", 0.1755, 0.2086, 0.892], ["Ge", 0.0172, 0.5829, 0.9245], ["O", 0.8708, 0.3478, 0.5155]]}, "structure_after_r2scan": {"lattice_angstrom": [[11.771, 0.0, 0.0], [0.0, 11.771, 0.0], [0.0, 0.0, 36.231]], "sites_fractional": [["Al", 0.0081, 0.029, 0.4078], ["In", 0.2465, 0.2338, 0.4038], ["Al", 0.003, 0.5088, 0.4057], ["In", 0.2169, 0.7268, 0.4089], ["Al", 0.5085, 0.0223, 0.4055], ["In", 0.7119, 0.2271, 0.4025], ["Al", 0.5337, 0.6156, 0.4245], ["In", 0.7551, 0.7725, 0.3977], ["As", 0.1142, 0.3752, 0.3676], ["As", 0.3887, 0.1322, 0.3618], ["As", 0.1032, 0.8755, 0.3689], ["As", 0.387, 0.6318, 0.3703], ["As", 0.5984, 0.3849, 0.3688], ["As", 0.8889, 0.1417, 0.3653], ["As", 0.6068, 0.8842, 0.3622], ["As", 0.8895, 0.6288, 0.3638], ["Al", 0.0012, 0.2541, 0.324], ["In", 0.2479, 0.9959, 0.3269], ["Al", 0.0025, 0.753, 0.3242], ["In", 0.258, 0.503, 0.3274], ["Al", 0.5079, 0.2601, 0.3245], ["In", 0.7567, 0.007, 0.3257], ["Al", 0.4958, 0.7488, 0.3251], ["In", 0.743, 0.4909, 0.3272], ["As", 0.1142, 0.125, 0.2843], ["As", 0.3858, 0.375, 0.2843], ["As", 0.1142, 0.625, 0.2843], ["As", 0.3858, 0.875, 0.2843], ["As", 0.6142, 0.125, 0.2843], ["As", 0.8858, 0.375, 0.2843], ["As", 0.6142, 0.625, 0.2843], ["As", 0.8858, 0.875, 0.2843], ["Al", 0.0, 0.0, 0.2437], ["In", 0.25, 0.25, 0.2437], ["Al", 0.0, 0.5, 0.2437], ["In", 0.25, 0.75, 0.2437], ["Al", 0.5, 0.0, 0.2437], ["In", 0.75, 0.25, 0.2437], ["Al", 0.5, 0.5, 0.2437], ["In", 0.75, 0.75, 0.2437], ["As", 0.1142, 0.375, 0.2031], ["As", 0.3858, 0.125, 0.2031], ["As", 0.1142, 0.875, 0.2031], ["As", 0.3858, 0.625, 0.2031], ["As", 0.6142, 0.375, 0.2031], ["As", 0.8858, 0.125, 0.2031], ["As", 0.6142, 0.875, 0.2031], ["As", 0.8858, 0.625, 0.2031], ["Al", 0.0, 0.25, 0.1624], ["In", 0.25, 0.0, 0.1624], ["Al", 0.0, 0.75, 0.1624], ["In", 0.25, 0.5, 0.1624], ["Al", 0.5, 0.25, 0.1624], ["In", 0.75, 0.0, 0.1624], ["Al", 0.5, 0.75, 0.1624], ["In", 0.75, 0.5, 0.1624], ["As", 0.1142, 0.125, 0.1218], ["As", 0.3858, 0.375, 0.1218], ["As", 0.1142, 0.625, 0.1218], ["As", 0.3858, 0.875, 0.1218], ["As", 0.6142, 0.125, 0.1218], ["As", 0.8858, 0.375, 0.1218], ["As", 0.6142, 0.625, 0.1218], ["As", 0.8858, 0.875, 0.1218], ["Al", 0.9958, 0.9979, 0.0817], ["In", 0.2693, 0.236, 0.0854], ["Al", 0.993, 0.4997, 0.081], ["In", 0.2497, 0.7554, 0.0793], ["Al", 0.4981, 0.9964, 0.0814], ["In", 0.741, 0.2587, 0.0819], ["Al", 0.4992, 0.5003, 0.079], ["In", 0.7623, 0.7335, 0.0799], ["As", 0.1346, 0.3652, 0.0442], ["As", 0.3872, 0.1214, 0.0386], ["As", 0.1131, 0.883, 0.0379], ["As", 0.3811, 0.6275, 0.0345], ["As", 0.6176, 0.3859, 0.0364], ["As", 0.8863, 0.1324, 0.0463], ["As", 0.6076, 0.8582, 0.0433], ["As", 0.907, 0.6244, 0.0349], ["Al", 0.9822, 0.2303, 0.9863], ["In", 0.1913, 0.0714, 0.0057], ["Al", 0.0707, 0.7924, 0.9767], ["In", 0.2049, 0.5307, 0.0007], ["Al", 0.5194, 0.2357, 0.0011], ["In", 0.7364, 0.0113, 0.0181], ["Al", 0.4785, 0.779, 0.996], ["In", 0.8071, 0.4556, 0.0006], ["O", 0.7063, 0.8984, 0.5677], ["O", 0.8998, 0.5956, 0.7585], ["O", 0.8945, 0.9904, 0.4345], ["Ge", 0.7192, 0.2698, 0.587], ["O", 0.1149, 0.8966, 0.5579], ["O", 0.5051, 0.1192, 0.8173], ["O", 0.2398, 0.0043, 0.8718], ["O", 0.8606, 0.5118, 0.6441], ["Ge", 0.2128, 0.3173, 0.8523], ["Ge", 0.8153, 0.3933, 0.4736], ["O", 0.2678, 0.2428, 0.46], ["Ge", 0.0829, 0.7443, 0.8514], ["O", 0.8389, 0.0319, 0.7724], ["O", 0.4173, 0.1621, 0.8927], ["O", 0.2516, 0.3255, 0.6157], ["Ge", 0.1708, 0.1438, 0.4753], ["O", 0.437, 0.3706, 0.6844], ["O", 0.5119, 0.7493, 0.5683], ["O", 0.6226, 0.1308, 0.9897], ["Ge", 0.4506, 0.2244, 0.6727], ["O", 0.9624, 0.9825, 0.9017], ["Ge", 0.4593, 0.4707, 0.494], ["O", 0.1178, 0.6881, 0.7428], ["O", 0.8095, 0.7979, 0.7801], ["O", 0.3395, 0.5369, 0.6337], ["O", 0.4046, 0.9667, 0.4335], ["Ge", 0.4015, 0.841, 0.4581], ["O", 0.8994, 0.6482, 0.4869], ["O", 0.1672, 0.8484, 0.9451], ["Ge", 0.557, 0.8322, 0.9168], ["O", 0.4028, 0.9921, 0.7578], ["Ge", 0.7273, 0.4479, 0.6531], ["O", 0.7851, 0.0241, 0.9556], ["Ge", 0.0206, 0.5677, 0.4784], ["O", 0.2656, 0.7825, 0.4598], ["Ge", 0.6067, 0.6565, 0.6894], ["O", 0.2573, 0.5191, 0.7081], ["O", 0.7695, 0.2734, 0.4538], ["O", 0.4979, 0.7501, 0.4378], ["O", 0.7256, 0.2242, 0.75], ["O", 0.0901, 0.4746, 0.9021], ["O", 0.9163, 0.2886, 0.8905], ["O", 0.7393, 0.1225, 0.5813], ["Ge", 0.0396, 0.6013, 0.7739], ["O", 0.3686, 0.8743, 0.9871], ["Ge", 0.7508, 0.6492, 0.4731], ["O", 0.9341, 0.459, 0.4473], ["Ge", 0.7598, 0.9282, 0.7967], ["O", 0.7194, 0.3963, 0.6983], ["O", 0.9391, 0.8522, 0.9672], ["O", 0.0997, 0.464, 0.7667], ["O", 0.0979, 0.234, 0.0205], ["O", 0.0667, 0.3145, 0.9561], ["O", 0.6574, 0.7141, 0.5047], ["O", 0.8098, 0.9764, 0.6692], ["Ge", 0.1505, 0.6471, 0.6978], ["O", 0.4567, 0.2771, 0.9605], ["O", 0.1038, 0.6672, 0.5135], ["Ge", 0.2225, 0.0002, 0.5535], ["O", 0.9968, 0.8769, 0.4903], ["O", 0.4515, 0.8635, 0.5031], ["O", 0.0146, 0.7076, 0.8929], ["O", 0.4139, 0.8876, 0.8272], ["Ge", 0.3342, 0.1125, 0.7403], ["Ge", 0.4844, 0.9852, 0.7985], ["O", 0.5172, 0.5335, 0.5346], ["O", 0.6215, 0.0946, 0.4208], ["O", 0.2136, 0.1084, 0.5875], ["O", 0.2227, 0.0437, 0.5072], ["O", 0.2855, 0.2154, 0.8254], ["Ge", 0.3867, 0.5069, 0.6778], ["Ge", 0.8091, 0.7041, 0.7431], ["O", 0.4373, 0.1893, 0.6261], ["O", 0.1878, 0.089, 0.7476], ["O", 0.0752, 0.3326, 0.8334], ["Ge", 0.2344, 0.4703, 0.6065], ["O", 0.9738, 0.2208, 0.7528], ["O", 0.7835, 0.8042, 0.4556], ["O", 0.3517, 0.9403, 0.5675], ["O", 0.2906, 0.4383, 0.8565], ["Ge", 0.3223, 0.2086, 0.5955], ["Ge", 0.3003, 0.9052, 0.9467], ["O", 0.6174, 0.8116, 0.8767], ["O", 0.3915, 0.2362, 0.7591], ["O", 0.0019, 0.1048, 0.8391], ["O", 0.0257, 0.0763, 0.6909], ["Ge", 0.9792, 0.2523, 0.6025], ["O", 0.5041, 0.3979, 0.894], ["Ge", 0.787, 0.8301, 0.6669], ["Ge", 0.0801, 0.1628, 0.7254], ["Ge", 0.278, 0.1209, 0.9], ["O", 0.9203, 0.7632, 0.5556], ["O", 0.5768, 0.0938, 0.5267], ["O", 0.5835, 0.1837, 0.6893], ["O", 0.184, 0.7278, 0.6632], ["O", 0.0666, 0.2924, 0.5656], ["O", 0.2294, 0.7631, 0.8562], ["O", 0.1236, 0.0936, 0.4309], ["O", 0.388, 0.2259, 0.5532], ["Ge", 0.7921, 0.7801, 0.5789], ["O", 0.6159, 0.9274, 0.7868], ["O", 0.0188, 0.321, 0.6442], ["O", 0.2738, 0.0563, 0.9458], ["Ge", 0.4221, 0.2413, 0.8072], ["O", 0.6419, 0.7949, 0.6744], ["Ge", 0.7032, 0.0299, 0.5441], ["O", 0.1531, 0.2886, 0.7092], ["O", 0.7988, 0.009, 0.5077], ["O", 0.5596, 0.9702, 0.9382], ["Ge", 0.4478, 0.477, 0.8526], ["Ge", 0.6504, 0.0843, 0.9437], ["O", 0.8444, 0.2559, 0.8159], ["O", 0.717, 0.6512, 0.5747], ["O", 0.4832, 0.3227, 0.4953], ["O", 0.0496, 0.2071, 0.4948], ["Ge", 0.5996, 0.6536, 0.5442], ["O", 0.0597, 0.6352, 0.8195], ["Ge", 0.1405, 0.4259, 0.7228], ["Ge", 0.9996, 0.4672, 0.6467], ["O", 0.637, 0.5649, 0.6524], ["Ge", 0.5214, 0.2337, 0.5316], ["O", 0.3836, 0.859, 0.9074], ["Ge", 0.944, 0.9773, 0.8546], ["Ge", 0.9614, 0.2471, 0.8462], ["Ge", 0.8457, 0.1803, 0.7743], ["O", 0.7246, 0.5029, 0.4859], ["O", 0.8561, 0.3054, 0.9794], ["O", 0.6652, 0.3382, 0.6271], ["O", 0.8559, 0.3247, 0.5896], ["O", 0.0881, 0.4573, 0.5047], ["O", 0.8656, 0.7634, 0.7023], ["Ge", 0.3169, 0.881, 0.8624], ["O", 0.0921, 0.6421, 0.9651], ["O", 0.6868, 0.6299, 0.4274], ["O", 0.6378, 0.1979, 0.914], ["Ge", 0.9877, 0.3763, 0.9222], ["O", 0.0993, 0.5267, 0.6175], ["O", 0.3201, 0.5355, 0.4918], ["O", 0.3502, 0.1347, 0.6929], ["Ge", 0.2428, 0.6007, 0.5266], ["O", 0.0904, 0.5982, 0.4351], ["O", 0.2876, 0.7254, 0.5469], ["O", 0.0506, 0.5161, 0.6924], ["O", 0.5418, 0.7423, 0.9547], ["O", 0.679, 0.6398, 0.7316], ["Ge", 0.023, 0.3292, 0.5201], ["O", 0.9571, 0.1123, 0.6177], ["O", 0.8015, 0.953, 0.8425], ["O", 0.0245, 0.869, 0.8345], ["Ge", 0.5011, 0.2688, 0.9146], ["Ge", 0.9304, 0.9859, 0.9478], ["O", 0.6267, 0.3161, 0.5533], ["O", 0.4889, 0.3643, 0.8181], ["Ge", 0.0369, 0.8043, 0.5297], ["O", 0.4633, 0.6192, 0.697], ["O", 0.2497, 0.4944, 0.5603], ["O", 0.8385, 0.7843, 0.6249], ["O", 0.8245, 0.2057, 0.6759], ["Ge", 0.7091, 0.2488, 0.7032], ["O", 0.9093, 0.5055, 0.9375], ["Ge", 0.4027, 0.8189, 0.5455], ["O", 0.5, 0.4993, 0.45], ["O", 0.0152, 0.088, 0.97], ["Ge", 0.9046, 0.0879, 0.6628], ["Ge", 0.861, 0.9196, 0.4742], ["O", 0.1851, 0.2332, 0.8933], ["Ge", 0.0271, 0.5929, 0.923], ["O", 0.8795, 0.3584, 0.5163]]}, "definitions": "The barrier for holes is the channel's valence edge less the insulator's, and that for electrons is the insulator's conduction edge less the channel's. By our own rule, the glass's valence edge passes over one filled level for every 20 anions, which in oxides usually puts it 0.2 to 0.7 eV under the highest, and with nitrogen can put it further. Its conduction edge passes over up to as many empty levels that are spread over fewer than ten atoms.", "run_times": ["r²SCAN and HSE06 on the channel's crystal in our DFT code (8 atoms): 322 s on 16 vCPUs (Intel Xeon).", "melt, quench and vibrations of the glass with PET-MAD, 6 runs (114 atoms): 2,234 to 2,953 s each on 4 vCPUs (AMD EPYC).", "r²SCAN relaxation of the glass in our DFT code, 6 runs (114 atoms): 148 to 634 s each on 16 vCPUs (AMD EPYC, Intel Xeon).", "levels of the glass in our DFT code, once with HSE06 and twice with dielectric-dependent PBE0, 6 runs (114 atoms): 408 to 4,064 s each on 16 vCPUs (AMD EPYC, Intel Xeon).", "melt and quench of the insulator on the channel with PET-MAD, 10 runs (256 atoms): 1,246 to 1,752 s each on 16 vCPUs (AMD EPYC, Intel Xeon).", "r²SCAN relaxation of the stack in our DFT code, 10 runs (256 atoms): 335 to 808 s each on 16 vCPUs (AMD EPYC, Intel Xeon)."]}